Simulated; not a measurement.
{"formula": "Li3Y2ScS6", "space_group": "C2/m", "property": "relaxed structure and formation energy", "method": {"name": "r²SCAN", "program": "dft", "known_error": "On compounds other than oxides and halides in our tests, it missed measured formation enthalpies by 0.06 eV per atom and volumes by 1.6% on average. Its competing phases and elements may have used any of our builds. Put on one zero, their energies agreed within 0.13 meV per atom in nine of ten, but about one magnetic run in fifty ended in another state."}, "notes": ["A learned potential took the relaxation's first steps, and DFT finished it. No distortion of lower symmetry was looked for, except any that an order of spins or orbitals brings, so the crystal may be unstable against one.", "The hull is built from a list of measured and predicted phases of these elements, in the same method. Most of those were relaxed by a learned potential and then loosely by DFT, which in a few left the potential's cell as it was.", "In our tests the cohesive energies of 22 transition metals missed by 0.4 eV per atom on average, and a compound carries its elements' errors in proportion.", "A label such as Li1 counts that element's sites, in the structure's order.", "Our list of phases has no other structure of this formula, so none was compared.", "The gap in r²SCAN is typically 20 to 30% too narrow, by our tests."], "structure": {"cell": {"a": 6.65, "b": 11.531, "c": 6.524, "beta": 109.69}, "sites": [["Li", "2a", 0, 0, 0], ["Li", "4g", 0, 0.3405, 0], ["Y", "4h", 0, 0.1672, 0.5], ["Sc", "2d", 0, 0.5, 0.5], ["S", "4i", 0.2602, 0, 0.7444], ["S", "8j", 0.2418, 0.3399, 0.7467]], "relaxed_in": "r²SCAN", "before_relaxation": {"source": "a calculated one from the Alexandria database", "space_group": "C2/m", "cell": {"a": 6.662, "b": 11.546, "c": 6.534, "beta": 109.76}, "sites": [["Li", "2a", 0, 0, 0], ["Li", "4g", 0, 0.3394, 0], ["Y", "4h", 0, 0.1671, 0.5], ["Sc", "2d", 0, 0.5, 0.5], ["S", "4i", 0.261, 0, 0.7455], ["S", "8j", 0.2424, 0.34, 0.7479]]}}, "values": {"formation_energy_eV_per_atom": -2.082, "energy_above_hull_meV_per_atom": 7, "cohesive_energy_eV_per_atom": 4.98, "band_gap_eV": 2.2, "gap_is_direct": false, "least_direct_gap_eV": 2.67, "density_g_per_cm3": 3.07, "volume_Å3_per_atom": 19.62, "magnetic_order": "none", "dimensions_of_bonding": 3, "is_polar": false, "nearest_neighbours_Å": {"Sc–S": 2.61, "Li–S": 2.63, "Y–S": 2.72}, "neighbours": {"Li1": "6 S (4 at 2.68 and 2 at 2.78 Å) [LiS₆ octahedron]", "Li2": "6 S (2 at 2.63, 2 at 2.67 and 2 at 2.85 Å) [LiS₆ octahedron]", "Y": "6 S at 2.72 Å [YS₆ octahedron, angles 86 to 92°]", "Sc": "6 S (2 at 2.61 and 4 at 2.62 Å) [ScS₆ octahedron]", "S1": "1 Sc at 2.61 Å, 3 Li (2 at 2.63 and 1 at 2.78 Å) and 2 Y at 2.72 Å", "S2": "1 Sc at 2.62 Å, 3 Li (1 at 2.67, 1 at 2.68 and 1 at 2.85 Å) and 2 Y at 2.72 Å"}, "shortest_distances_of_other_pairs_Å": {"Li–Li": 3.68, "Li–Sc": 3.74, "Li–Y": 3.79, "Y–Y": 3.83, "Y–Sc": 3.84}, "lowest_mixture_of_other_formulas": [{"formula": "LiYS2", "space_group": "R-3m", "share_of_atoms": 0.667, "formation_energy_eV_per_atom": -2.123, "structure_is_from": "the Materials Project"}, {"formula": "LiScS2", "space_group": "R-3m", "share_of_atoms": 0.333, "formation_energy_eV_per_atom": -2.023, "structure_is_from": "the Materials Project"}], "energy_above_that_mixture_meV_per_atom": 7}, "notes_on_the_results": {"notes": ["Through its 6 S, each Li shares edges with 6 Li, 4 Y and 2 Sc, and corners with 4 Y and 2 Sc. Through its 6 S, Y shares edges with 6 Li, 3 Y and 3 Sc, and corners with 6 Li. Through its 6 S, Sc shares edges with 6 Li and 6 Y, and corners with 6 Li.", "The formation energy is relative to bcc Li, hcp Y (ferromagnetic in r²SCAN, unlike the real metal; the moments lower that metal by about 40 meV per Y atom), hcp Sc (ferromagnetic in r²SCAN, unlike the real metal; the moments lower that metal by about 40 meV per Sc atom) and orthorhombic S₈.", "No moments survive from a start with parallel spins.", "The band gap is indirect, from a point near k = (0.13, 0.09, −0.04) to the zone-boundary point k = (0, 1, 0). The least direct gap lies at a point near k = (0, 0.79, 0). Here k is in the reciprocal axes of the conventional cell."]}, "run_times": {"relaxation_and_ground_state": ["The learned potential PET-MAD, first guess at the structure, which DFT may not use (12 atoms): 11 s on 4 vCPUs (Intel Xeon).", "r²SCAN single point, 2 runs (12 atoms): 11 s (36 k-points, spin-polarised) and 29 s (192 k-points) on 4 vCPUs.", "r²SCAN relaxation (12 atoms, 36 k-points, 5 steps): 21 s on 4 vCPUs (Intel Xeon).", "r²SCAN single point with band energies (12 atoms, 36 k-points, bands at 95 k-points): 6 s on 16 vCPUs (AMD EPYC).", "r²SCAN single point with band energies, 3 runs (12 atoms, 36 k-points): from 7 s (bands at 15 k-points) to 21 s (bands at 47 k-points) on 4 vCPUs, summing to 48 s.", "Together these used 9.6 vCPU-minutes."]}}